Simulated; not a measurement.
{"formula": "Mg2PdAgAu4", "space_group": "P4/mmm", "property": "electric field gradients and quadrupole couplings", "method": {"name": "r²SCAN", "program": "our DFT code", "known_error": "These runs use's own PAW data, which differ from the ground state's."}, "notes": ["The gradients are for atoms at rest. Vzz is the tensor's principal value of largest size. A coupling is the size of eQVzz/h, for the isotope's tabulated quadrupole moment Q (Stone, IAEA, INDC(NDS)-0833, 2021). A site's number counts its element's sites in the structure's order.", "Spin–orbit coupling is left out, which can move the gradients at and beside Au. In our tests it moved some heavy elements' by next to nothing, and Bi's in Bi₂Se₃ by over half."], "caution": "Some of these results are doubtful; see the notes after them.", "structure": {"cell": {"a": 4.077, "c": 8.127}, "sites": [["Mg", "1a", 0, 0, 0], ["Mg", "1d", 0.5, 0.5, 0.5], ["Pd", "1b", 0, 0, 0.5], ["Ag", "1c", 0.5, 0.5, 0], ["Au", "4i", 0, 0.5, 0.2525]], "relaxed_in": "r²SCAN", "starting_structure": "a calculated one from the Open Quantum Materials Database"}, "values": {"sites": {"Mg1": {"Vzz_1e21_V_per_m2": -0.26, "asymmetry": 0.0, "isotope": "25Mg", "quadrupole_coupling_size_MHz": 1.26, "highest_NQR_line_MHz": 0.379}, "Mg2": {"Vzz_1e21_V_per_m2": 0.11, "asymmetry": 0.0, "isotope": "25Mg", "quadrupole_coupling_size_MHz": 0.545, "highest_NQR_line_MHz": 0.164}, "Pd": {"Vzz_1e21_V_per_m2": -6.12, "asymmetry": 0.0, "isotope": "105Pd", "quadrupole_coupling_size_MHz": 97.7, "highest_NQR_line_MHz": 29.3}, "Ag": {"Vzz_1e21_V_per_m2": -5.53, "asymmetry": 0.0}, "Au": {"Vzz_1e21_V_per_m2": 6.71, "asymmetry": 0.94, "Vzz_axis": "along c", "isotope": "197Au", "quadrupole_coupling_size_MHz": 88.8, "highest_NQR_line_MHz": 50.5}}}, "ground_state": {"method": "r²SCAN", "program": "our DFT code", "energy_above_hull_meV_per_atom": 26, "magnetic_order": "none"}, "notes_on_the_results": {"notes": ["By Löwdin's projections in our DFT code, Au's d orbitals hold 9.79 electrons, and dxy + dx²−y² − (dxz + dyz)/2 − dz² is −0.01, with z along the axis of Vzz. These counts move charge from anions to cations, so they compare only between sites with like neighbours, and to about 0.03 electron. A positive imbalance makes Vzz more positive, but uneven p orbitals, which aren't counted, often outweigh it.", "The gradient at Pd is what is left of large parts that cancel. In our repeats of gradients over 0.3 × 10²¹ V/m² that passed our other checks, our DFT code's and VASP's sizes differed by over a quarter at 3 of 36 sites of Pd.", "The gradient at Au is less sure than the known error says. Those of linear gold(I) were 11 to 38% too small, and those of square-planar gold(III) up to 1.9 mm/s off, most of all where the measured one is near zero.", "At Mg1, Mg2, Pd and Ag, a coarser mesh of k-points may change the gradient by up to a quarter, or by 0.04 × 10²¹ V/m² where it is small.", "Where the asymmetry is near 1, Vzz's sign and axis say little.", "The remaining notes are on the crystal's structure and ground state.", "The crystal's relaxation moved far from the starting structure."]}, "run_times": {"this_property": ["Our DFT code, r²SCAN single point with electric field gradients (8 atoms, 2,744 k-points): 82 s on 4 vCPUs (Intel Xeon).", "Our DFT code, r²SCAN single point with electric field gradients on a coarser k-mesh as a check (8 atoms, 1,352 k-points): 64 s on 4 vCPUs (Intel Xeon).", "Our DFT code, r²SCAN single point (8 atoms, 648 k-points): 23 s on 4 vCPUs (AMD EPYC).", "Together these used 11 vCPU-minutes."]}}